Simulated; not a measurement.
{"formula": "TiMn2P12", "space_group": "C2/c", "property": "relaxed structure and formation energy", "method": {"name": "r²SCAN", "program": "dft", "known_error": "On magnetic metals in our tests, it missed measured formation enthalpies by 0.08 eV per atom and volumes by 2% on average. Its competing phases and elements may have used any of our builds. Put on one zero, their energies agreed within 0.13 meV per atom in nine of ten, but about one magnetic run in fifty ended in another state."}, "notes": ["A learned potential took the relaxation's first steps, and DFT finished it. No distortion of lower symmetry was looked for, except any that an order of spins or orbitals brings, so the crystal may be unstable against one.", "The hull is built from a list of measured and predicted phases of these elements, in the same method. Most of those were relaxed by a learned potential and then loosely by DFT, which in a few left the potential's cell as it was.", "In our tests the cohesive energies of 22 transition metals missed by 0.4 eV per atom on average, and a compound carries its elements' errors in proportion.", "A label such as P1 counts that element's sites, in the structure's order.", "Our list of phases has no other structure of this formula, so none was compared.", "r²SCAN can give a metal moments that are too large, or that the real one lacks, and can choose the wrong order."], "caution": "Some of these results are doubtful; see the notes after them.", "values": {"formation_energy_eV_per_atom": -0.403, "energy_above_hull_meV_per_atom": 5, "cohesive_energy_eV_per_atom": 3.85, "band_gap_eV": 0.0, "states_at_fermi_level_per_eV_per_atom": 0.12, "unenhanced_sommerfeld_coefficient_mJ_per_K2_per_mol_of_atoms": 0.28, "density_g_per_cm3": 3.93, "volume_Å3_per_atom": 14.91, "magnetic_order": "ferromagnetic", "kind_of_order_is_decided_in_this_method": true, "net_moment_μB_per_formula_unit": 0.48, "dimensions_of_bonding": 3, "is_polar": false, "nearest_neighbours_Å": {"Mn–P": 2.19, "P–P": 2.19, "Ti–P": 2.56}, "neighbours": {"Ti": "8 P at 2.56 to 2.72 Å [TiP₈ square antiprism]", "Mn": "6 P at 2.19 to 2.34 Å and 1 Mn at 2.81 Å [MnP₆ octahedron, angles 82 to 100°]", "P1, P3 and P4": "2 P at 2.21 to 2.28 Å, 1 Mn at 2.30 to 2.34 Å and 1 Ti at 2.66 to 2.72 Å", "P2": "3 P (1 at 2.22, 1 at 2.26 and 1 at 2.28 Å) and 1 Ti at 2.56 Å", "P5": "2 Mn at 2.19 and 2.20 Å and 2 P at 2.21 and 2.22 Å", "P6": "3 P (1 at 2.19, 1 at 2.21 and 1 at 2.22 Å) and 1 Mn at 2.23 Å"}, "lowest_mixture_of_other_formulas": [{"formula": "MnP4", "space_group": "P-1", "share_of_atoms": 0.667, "formation_energy_eV_per_atom": -0.347, "structure_is_from": "the Materials Project"}, {"formula": "TiP2", "space_group": "Pnma", "share_of_atoms": 0.2, "formation_energy_eV_per_atom": -0.884, "structure_is_from": "the Materials Project"}, {"formula": "P", "share_of_atoms": 0.133}], "energy_above_that_mixture_meV_per_atom": 5}, "structure": {"cell": {"a": 16.037, "b": 5.792, "c": 10.645, "beta": 115.22}, "sites": [["Ti", "4e", 0, 0.1972, 0.25], ["Mn", "8f", 0.1829, 0.3103, 0.0462], ["P", "8f", 0.0326, 0.4495, 0.9281], ["P", "8f", 0.0627, 0.148, 0.667], ["P", "8f", 0.1173, 0.0509, 0.508], ["P", "8f", 0.1572, 0.3254, 0.2438], ["P", "8f", 0.1782, 0.3266, 0.8364], ["P", "8f", 0.2261, 0.3202, 0.5744]], "relaxed_in": "r²SCAN", "before_relaxation": {"source": "a calculated one from the Materials Project", "space_group": "C2/c", "cell": {"a": 16.05, "b": 5.8, "c": 10.651, "beta": 115.2}, "sites": [["Ti", "4e", 0, 0.1964, 0.25], ["Mn", "8f", 0.1826, 0.3102, 0.0463], ["P", "8f", 0.033, 0.4509, 0.9277], ["P", "8f", 0.0619, 0.1469, 0.6667], ["P", "8f", 0.117, 0.0493, 0.5061], ["P", "8f", 0.156, 0.3237, 0.2429], ["P", "8f", 0.178, 0.3273, 0.8354], ["P", "8f", 0.2261, 0.3214, 0.5747]]}}, "notes_on_the_results": {"notes": ["The states at the Fermi level are averaged over about 0.1 eV. Its bands overlap so little that this average may be what gives it most of them, so they and the Sommerfeld coefficient are only rough.", "Through its 8 P, Ti shares corners with 6 Mn. Through its 6 P, Mn shares an edge with 1 Mn, and corners with 3 Ti.", "The formation energy is relative to ω-Ti (lower in r²SCAN than its usual form), antiferromagnetic δ-Mn (lower in r²SCAN than its usual form) and black P (measured enthalpies usually start from red P or else from white P, which lies higher).", "The relaxed crystal is itself among the listed phases, one from the Materials Project, and the Materials Project or the COD lists a sample in its space group.", "In its magnetic order, a distortion shifts atoms by up to 0.03 Å, which is averaged out in the structure that is given.", "It has no gap, as the valence and conduction bands overlap, by at least 0.09 eV.", "Its bands, in r²SCAN, touch or overlap only slightly, and that functional can close a real gap."]}, "run_times": {"relaxation_and_ground_state": ["The learned potential PET-OMat, first guess at the structure, which DFT may not use (30 atoms): 12 s on 4 vCPUs (AMD EPYC).", "r²SCAN single point, 26 runs: from 9 s (30 atoms, 108 k-points, light settings) to 3.1 min (60 atoms, 120 k-points, spin-polarised) on 16 vCPUs, summing to 26 min.", "r²SCAN relaxation, 6 runs: from 24 s (30 atoms, 108 k-points, 5 steps) to 3.5 min (60 atoms, 48 k-points, spin-polarised, 5 steps) on 16 vCPUs (AMD EPYC), summing to 9.2 min.", "r²SCAN single point, 2 runs (spin-polarised, light settings): 2.0 min (30 atoms, 108 k-points) and 4.1 min (60 atoms, 60 k-points) on 16 vCPUs (AMD EPYC).", "r²SCAN single point with band energies, 5 runs (60 atoms, 120 k-points, spin-polarised): from 3.3 min (bands at 29 k-points) to 7.2 min (bands at 189 k-points) on 16 vCPUs (AMD EPYC), summing to 23 min.", "Together these used 17 vCPU-hours."]}}